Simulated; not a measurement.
{"formula": "Na3NiSc2O6", "space_group": "C2/m", "property": "band gap", "method": {"name": "HSE06, without phonons or spin–orbit coupling", "program": "dft", "known_error": "In our tests on 44 magnetic insulators of 3d metals, HSE06 missed the measured gap, mostly an edge of absorption, by 0.7 eV on average, and was usually too wide."}, "notes": ["Whether the gap is direct is judged in the zone of the magnetic cell, which is twice as large as the crystal's primitive cell and folds its bands.", "The remaining notes are on the crystal's structure and ground state.", "r²SCAN+U can choose the wrong magnetic order, or give one to a crystal that really has none."], "caution": "The crystal's structure or ground state is in some doubt; see the notes after the results.", "values": {"band_gap_eV": 2.14, "gap_type": "indirect, but nearly direct", "least_direct_gap_eV": 2.17, "sizes_of_the_largest_moments_within_atomic_spheres_μB": {"Ni": 0.94}}, "structure": {"cell": {"a": 5.297, "b": 9.313, "c": 5.638, "beta": 107.53}, "sites": [["Na", "2a", 0, 0, 0], ["Na", "4g", 0, 0.337, 0], ["Ni", "2d", 0, 0.5, 0.5], ["Sc", "4h", 0, 0.1698, 0.5], ["O", "4i", 0.2553, 0, 0.6932], ["O", "8j", 0.2353, 0.3357, 0.7096]], "relaxed_in": "r²SCAN+U (U = 2.4 eV on Ni)", "starting_structure": "a calculated one from the Alexandria database"}, "ground_state": {"method": "r²SCAN+U", "program": "dft", "energy_above_hull_meV_per_atom": 45, "band_gap_eV": 0.75, "magnetic_order": "antiferromagnetic", "kind_of_order_is_decided_in_this_method": false}, "notes_on_the_results": {"notes": ["The remaining notes are on the crystal's structure and ground state.", "The magnetic order is undecided, since the lowest states are too close to rank with confidence.", "The gap depends on the order: in r²SCAN+U and on the same k-points, another state, with a net moment of 1.0 μB per formula unit, has a gap that is 0.19 eV narrower."]}, "run_times": {"this_property": ["HSE06 single point with band energies (24 atoms, 32 k-points, bands at 7 k-points, spin-polarised): 49 s on 16 vCPUs (AMD EPYC)."]}}